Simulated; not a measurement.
{"formula": "MgZnF4", "space_group": "C2/m", "property": "band gap", "method": {"name": "HSE06, without phonons or spin–orbit coupling, but for the values that name the coupling", "program": "dft"}, "notes": ["Coordinates of k are in the reciprocal axes of the conventional cell."], "values": {"band_gap_eV": 7.37, "gap_type": "indirect", "valence_top_at": "zone-boundary point k = (1, 0, −0.5)", "conduction_bottom_at": "Γ", "least_direct_gap_eV": 7.55, "least_direct_gap_at": "Γ", "band_gap_with_spin_orbit_eV": 7.36}, "structure": {"cell": {"a": 10.058, "b": 3.084, "c": 5.347, "beta": 122.11}, "sites": [["Mg", "2a", 0, 0, 0], ["Zn", "2d", 0, 0.5, 0.5], ["F", "4i", 0.1121, 0, 0.4399], ["F", "4i", 0.3891, 0, 0.0501]], "relaxed_in": "r²SCAN+rVV10", "starting_structure": "a calculated one from the Alexandria database"}, "ground_state": {"method": "r²SCAN+rVV10", "program": "dft", "energy_above_hull_meV_per_atom": 122, "band_gap_eV": 5.54, "magnetic_order": "none"}, "notes_on_the_results": {"notes": ["The gap with spin–orbit coupling is HSE06's, less the 0.01 eV that the coupling takes from the gap in r²SCAN on this structure.", "The remaining notes are on the crystal's structure and ground state.", "Another structure of this formula, one from Alexandria in space group Pnc2, lies 117 meV per atom below the crystal."], "on_the_method": {"known_error": "In our tests on 19 halides to which it gave over 6 eV, HSE06 was 2 eV narrower than the measured gap on average."}}, "run_times": {"this_property": ["HSE06 single point with band energies (6 atoms, 72 k-points, bands at 4 k-points): 6 s on 16 vCPUs (AMD EPYC).", "r²SCAN single point, 2 runs (6 atoms): 7 s (135 k-points) and 9 s (560 k-points) on 4 vCPUs.", "r²SCAN single point with band energies, 2 runs (6 atoms, 135 k-points): 5 s (bands at 20 k-points) and 9 s (bands at 242 k-points) on 4 vCPUs (AMD EPYC).", "r²SCAN+SOC single point with band energies (6 atoms, 135 k-points, with a search for the band edges over many further k-points): 8 s on 16 vCPUs (AMD EPYC).", "Together these used 5.7 vCPU-minutes.", "Of these, the runs added for a study of the band edges with spin–orbit coupling (methods run: r²SCAN, r²SCAN+SOC) used 4.1 vCPU-minutes.", "A calculation may also rest on runs that weren't added for it."]}}